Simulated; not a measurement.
{"formula": "C14H16MnN2O6", "space_group": "P2_1/c", "property": "electric field gradients and quadrupole couplings", "method": {"name": "r²SCAN+rVV10", "program": "dft", "known_error": "In our tests on 74 crystals, none a known magnet or with a U, 83 quadrupole couplings lay typically 10% from the measured ones, but small ones can be far off, and in four salts with nearly degenerate d orbitals Fe's Mössbauer splittings were mostly 1.6 to 3 times too large."}, "notes": ["The gradients are for atoms at rest. Vzz is the tensor's principal value of largest size. A coupling is the size of eQVzz/h, for the isotope's tabulated quadrupole moment Q (Stone, IAEA, INDC(NDS)-0833, 2021). A site's number counts its element's sites in the structure's order.", "The gradients are those of the magnetic state, whose order, uneven filling of the orbitals or slight distortion can give a site a gradient or an asymmetry that the structure's symmetry forbids. Where it makes a site's atoms differ, the largest is given. An NQR line leaves out the hyperfine field of that order, which would split it.", "Our tests had no ²H, and no ¹⁴N in a molecule. Where water or a CH₃, NH₃ or NH₄ group turns, a measured coupling is an average, and can be far smaller.", "The remaining notes are on the crystal's structure and ground state.", "Without a U, the gap in r²SCAN+rVV10 of a compound with moments on an open d shell can be several times too narrow.", "r²SCAN+rVV10 can choose the wrong magnetic order, or give one to a crystal that really has none."], "caution": "The crystal's structure or ground state is in some doubt; see the notes after the results.", "values": {"sites": {"N": {"Vzz_1e21_V_per_m2": -7.9, "asymmetry": 0.23, "isotope": "14N", "quadrupole_coupling_size_MHz": 3.9, "highest_NQR_line_MHz": 3.15}, "H1": {"Vzz_1e21_V_per_m2": 2.79, "asymmetry": 0.07, "isotope": "2H", "quadrupole_coupling_size_MHz": 0.193, "highest_NQR_line_MHz": 0.148}, "H2": {"Vzz_1e21_V_per_m2": 2.93, "asymmetry": 0.15, "isotope": "2H", "quadrupole_coupling_size_MHz": 0.203, "highest_NQR_line_MHz": 0.159}, "H3": {"Vzz_1e21_V_per_m2": 3.43, "asymmetry": 0.12, "isotope": "2H", "quadrupole_coupling_size_MHz": 0.237, "highest_NQR_line_MHz": 0.185}, "H4": {"Vzz_1e21_V_per_m2": 2.77, "asymmetry": 0.07, "isotope": "2H", "quadrupole_coupling_size_MHz": 0.192, "highest_NQR_line_MHz": 0.147}, "H5": {"Vzz_1e21_V_per_m2": 2.86, "asymmetry": 0.04, "isotope": "2H", "quadrupole_coupling_size_MHz": 0.197, "highest_NQR_line_MHz": 0.15}, "H6": {"Vzz_1e21_V_per_m2": 2.71, "asymmetry": 0.03, "isotope": "2H", "quadrupole_coupling_size_MHz": 0.188, "highest_NQR_line_MHz": 0.142}, "H7": {"Vzz_1e21_V_per_m2": 2.76, "asymmetry": 0.03, "isotope": "2H", "quadrupole_coupling_size_MHz": 0.191, "highest_NQR_line_MHz": 0.145}, "H8": {"Vzz_1e21_V_per_m2": 2.82, "asymmetry": 0.03, "isotope": "2H", "quadrupole_coupling_size_MHz": 0.195, "highest_NQR_line_MHz": 0.147}, "Mn": {"Vzz_1e21_V_per_m2": -2.06, "asymmetry": 0.36, "Vzz_axis": "at 88° to its shortest bond (to O)", "isotope": "55Mn", "quadrupole_coupling_size_MHz": 16.5, "highest_NQR_line_MHz": 4.82}, "C1": {"Vzz_1e21_V_per_m2": 3.22, "asymmetry": 0.71}, "C2": {"Vzz_1e21_V_per_m2": 3.6, "asymmetry": 0.26}, "C3": {"Vzz_1e21_V_per_m2": 2.6, "asymmetry": 0.3}, "C4": {"Vzz_1e21_V_per_m2": 2.86, "asymmetry": 0.72}, "C5": {"Vzz_1e21_V_per_m2": 3.39, "asymmetry": 0.17}, "C6": {"Vzz_1e21_V_per_m2": 3.01, "asymmetry": 0.2}, "C7": {"Vzz_1e21_V_per_m2": 0.93, "asymmetry": 0.38}, "O1": {"Vzz_1e21_V_per_m2": -13.7, "asymmetry": 0.56, "isotope": "17O", "quadrupole_coupling_size_MHz": 8.45, "highest_NQR_line_MHz": 2.41}, "O2": {"Vzz_1e21_V_per_m2": -13.0, "asymmetry": 0.73, "isotope": "17O", "quadrupole_coupling_size_MHz": 8.04, "highest_NQR_line_MHz": 2.22}, "O3": {"Vzz_1e21_V_per_m2": -12.4, "asymmetry": 0.6, "isotope": "17O", "quadrupole_coupling_size_MHz": 7.65, "highest_NQR_line_MHz": 2.16}}}, "structure": {"cell": {"a": 9.916, "b": 10.128, "c": 6.993, "beta": 103.08}, "sites": [["N", "4e", 0.1586, 0.1596, 0.0854], ["H", "4e", 0.0162, 0.2038, 0.6355], ["H", "4e", 0.1754, 0.7252, 0.6237], ["H", "4e", 0.1856, 0.6246, 0.8], ["H", "4e", 0.3149, 0.0363, 0.0483], ["H", "4e", 0.4047, 0.0485, 0.5691], ["H", "4e", 0.412, 0.6663, 0.3187], ["H", "4e", 0.4181, 0.7046, 0.9881], ["H", "4e", 0.4731, 0.6357, 0.5717], ["Mn", "2a", 0, 0, 0], ["C", "4e", 0.1197, 0.217, 0.6124], ["C", "4e", 0.1566, 0.5278, 0.1362], ["C", "4e", 0.2055, 0.1091, 0.6076], ["C", "4e", 0.2879, 0.1389, 0.0646], ["C", "4e", 0.3373, 0.1319, 0.5767], ["C", "4e", 0.3831, 0.2395, 0.0616], ["C", "4e", 0.4728, 0.7079, 0.4556], ["O", "4e", 0.0671, 0.5433, 0.2359], ["O", "4e", 0.1629, 0.6313, 0.6565], ["O", "4e", 0.2101, 0.6209, 0.0581]], "relaxed_in": "r²SCAN+rVV10", "starting_structure": "a measured one from the Crystallography Open Database"}, "ground_state": {"method": "r²SCAN+rVV10", "program": "dft", "energy_above_hull_meV_per_atom": 142, "magnetic_order": "ferromagnetic", "kind_of_order_is_decided_in_this_method": false}, "notes_on_the_results": {"notes": ["By Löwdin's projections, Mn's d orbitals hold 5.21 electrons, and dxy + dx²−y² − (dxz + dyz)/2 − dz² is −0.01, with z along the axis of Vzz. These counts move charge from anions to cations, so they compare only between sites with like neighbours, and to about 0.03 electron. A positive imbalance makes Vzz more positive, but uneven p orbitals, which aren't counted, often outweigh it.", "The remaining notes are on the crystal's structure and ground state.", "Its volume ends 5% smaller than in the measured structure from which it began. The calculation leaves out thermal and zero-point expansion.", "The magnetic order is undecided, since the lowest states are too close to rank with confidence."]}, "run_times": {"this_property": ["r²SCAN+rVV10 single point with electric field gradients (78 atoms, 60 k-points, spin-polarised): 95 s on 16 vCPUs (AMD EPYC).", "r²SCAN+rVV10 single point (78 atoms, 60 k-points, spin-polarised): 2.6 min on 16 vCPUs (AMD EPYC).", "Together these used 66 vCPU-minutes."]}}